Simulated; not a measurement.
{"formula": "CuPdZr2F11", "space_group": "C2/m", "property": "electric field gradients and quadrupole couplings", "method": {"name": "r²SCAN", "program": "dft", "known_error": "In our tests on 74 crystals, none a known magnet or with a U, 83 quadrupole couplings lay typically 10% from the measured ones, but small ones can be far off, and in four salts with nearly degenerate d orbitals Fe's Mössbauer splittings were mostly 1.6 to 3 times too large."}, "notes": ["The gradients are for atoms at rest. Vzz is the tensor's principal value of largest size. A coupling is the size of eQVzz/h, for the isotope's tabulated quadrupole moment Q (Stone, IAEA, INDC(NDS)-0833, 2021). A site's number counts its element's sites in the structure's order.", "The gradients are those of the magnetic state, whose order, uneven filling of the orbitals or slight distortion can give a site a gradient or an asymmetry that the structure's symmetry forbids. Where it makes a site's atoms differ, the largest is given. An NQR line leaves out the hyperfine field of that order, which would split it.", "The remaining notes are on the crystal's structure and ground state.", "Without a U, r²SCAN can turn an insulating oxide or halide with moments into a metal.", "r²SCAN can give a metal moments that are too large, or that the real one lacks, and can choose the wrong order."], "caution": "The crystal's structure or ground state is in some doubt; see the notes after the results.", "structure": {"cell": {"a": 9.119, "b": 6.835, "c": 7.897, "beta": 116.16}, "sites": [["Cu", "2a", 0, 0, 0], ["Pd", "2c", 0, 0, 0.5], ["Zr", "4i", 0.4856, 0, 0.2251], ["F", "2d", 0, 0.5, 0.5], ["F", "4g", 0, 0.3306, 0], ["F", "4i", 0.2384, 0, 0.0981], ["F", "4i", 0.2737, 0, 0.6495], ["F", "8j", -0.0181, 0.2114, 0.2844]], "relaxed_in": "r²SCAN", "starting_structure": "a calculated one from the Open Quantum Materials Database"}, "values": {"sites": {"Cu": {"Vzz_1e21_V_per_m2": -0.45, "asymmetry": 0.1, "Vzz_axis": "at 52° to its shortest bond (to F)", "isotope": "63Cu", "quadrupole_coupling_size_MHz": 2.41, "highest_NQR_line_MHz": 1.21}, "Pd": {"Vzz_1e21_V_per_m2": null}, "Zr": {"Vzz_1e21_V_per_m2": 8.62, "asymmetry": 0.06, "isotope": "91Zr", "quadrupole_coupling_size_MHz": 36.7, "highest_NQR_line_MHz": 11.0}, "F1": {"Vzz_1e21_V_per_m2": 9.48, "asymmetry": 0.49}, "F2": {"Vzz_1e21_V_per_m2": -4.06, "asymmetry": 0.79}, "F3": {"Vzz_1e21_V_per_m2": 8.04, "asymmetry": 0.23}, "F4": {"Vzz_1e21_V_per_m2": 6.8, "asymmetry": 0.07}, "F5": {"Vzz_1e21_V_per_m2": 7.94, "asymmetry": 0.1}}}, "ground_state": {"method": "r²SCAN", "program": "dft", "energy_above_hull_meV_per_atom": 99, "magnetic_order": "ferromagnetic", "kind_of_order_is_decided_in_this_method": false}, "notes_on_the_results": {"notes": ["In 10²¹ V/m², Vzz comes out as −6.89 (asymmetry 0.13) at Pd. That isn't given as a value, since it's what is left of large parts that cancel, on which our codes have disagreed.", "By Löwdin's projections, Cu's d orbitals hold 9.67 electrons, and dxy + dx²−y² − (dxz + dyz)/2 − dz² is −0.05, with z along the axis of Vzz. These counts move charge from anions to cations, so they compare only between sites with like neighbours, and to about 0.03 electron. A positive imbalance makes Vzz more positive, but uneven p orbitals, which aren't counted, often outweigh it.", "At Zr, F1, F2, F3, F4 and F5, a coarser mesh of k-points may change the gradient by up to a quarter, or by 0.04 × 10²¹ V/m² where it is small.", "The remaining notes are on the crystal's structure and ground state.", "The magnetic order is undecided, since the lowest states are too close to rank with confidence.", "The ground state's Fermi level lies about 0.2 eV above a gap of about 0.7 eV, with 1 electron between them for every 15 atoms, and about 0.6 eV below a gap of about 1.6 eV, with 2 holes between them for every 15 atoms."]}, "run_times": {"this_property": ["r²SCAN single point with electric field gradients, 2 runs (30 atoms, spin-polarised): 2.4 min (140 k-points) and 5.2 min (240 k-points) on 16 vCPUs (AMD EPYC).", "r²SCAN single point (30 atoms, 240 k-points, spin-polarised): 4.8 min on 16 vCPUs (AMD EPYC).", "Together these used 3.3 vCPU-hours."]}}